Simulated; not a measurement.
{"formula": "CsRbCa2As2", "space_group": "P4mm", "property": "band gap", "method": {"name": "HSE06, without phonons or spin–orbit coupling, but for the values that name the coupling", "program": "dft", "known_error": "In our tests on 150 semiconductors to which it gave 1 to 4 eV, HSE06 missed the measured gap by 0.3 eV on average, and was up to about 1 eV too narrow in ionic ones."}, "structure": {"cell": {"a": 5.133, "c": 8.06}, "sites": [["Cs", "1a", 0, 0, 0], ["Rb", "1b", 0.5, 0.5, 0.2537], ["Ca", "2c", 0.5, 0, 0.6255], ["As", "1a", 0, 0, 0.4443], ["As", "1b", 0.5, 0.5, 0.8082]], "relaxed_in": "r²SCAN+rVV10", "starting_structure": "a calculated one from the Open Quantum Materials Database"}, "values": {"band_gap_eV": 2.05, "gap_type": "indirect", "valence_top_at": "M", "conduction_bottom_at": "Γ", "least_direct_gap_eV": 2.34, "least_direct_gap_at": "Γ", "band_gap_with_spin_orbit_eV": 2.04}, "ground_state": {"method": "r²SCAN+rVV10", "program": "dft", "energy_above_hull_meV_per_atom": 4, "band_gap_eV": 1.79, "magnetic_order": "none"}, "notes_on_the_results": {"notes": ["The gap with spin–orbit coupling is HSE06's, less the 0.01 eV that the coupling takes from the gap in r²SCAN on this structure."]}, "run_times": {"this_property": ["HSE06 single point with band energies (6 atoms, 75 k-points, bands at 5 k-points): 11 s on 16 vCPUs (AMD EPYC).", "r²SCAN single point, 2 runs (6 atoms): 6 s (75 k-points) and 8 s (192 k-points) on 4 vCPUs (AMD EPYC).", "r²SCAN single point with band energies, 2 runs (6 atoms, 75 k-points): 5 s (bands at 6 k-points) and 11 s (bands at 39 k-points) on 4 vCPUs (AMD EPYC).", "r²SCAN+SOC single point with band energies (6 atoms, 75 k-points, with a search for the band edges over many further k-points): 17 s on 16 vCPUs (AMD EPYC).", "Together these used 9.5 vCPU-minutes.", "Of these, the runs added for a study of the band edges with spin–orbit coupling (methods run: r²SCAN, r²SCAN+SOC) used 6.5 vCPU-minutes.", "A calculation may also rest on runs that weren't added for it."]}}